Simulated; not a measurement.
{"material": "amorphous SiO₂/largely crystalline HfO₂ with an oxide layer of 75% Tl and 25% Al", "family": "dipole layers between amorphous silica and largely crystalline hafnia", "design": {"dopant": "Al", "codopant": "Tl", "share": 75}, "added_cations_1e14_per_cm2": {"Al": 1.81, "Tl": 5.44}, "method": "Learned potentials made this structure. NEP89 quenched the two films, and PET-MAD relaxed them, and then, with every mass set to 25 u, melted the middle of the stack at 5000 K, held it at 3200 K for 4.5 ps, cooled it to 1400 K in 9 ps and then to 100 K, and relaxed it. r²SCAN at 500 eV (PAW, Γ point, dipole correction) then relaxed it for up to 12 steps, towards 0.12 eV/Å. Atoms tagged 0 stayed where the potentials put them, and those tagged 2 moved as one body. The undoped stacks' and crystalline oxides' values were calculated beforehand in the DFT code, with the same PAW files. A threshold shift is the vacuum step of a blank, which is the same stack with a layer of HfO₂, less this stack's.", "check_against_measurements": "This method missed its check: for six elements, differences between mean shifts were 0.32 V off, where 0.25 was allowed and predicting no change gives 0.44. That supports a large change's direction, and not its size. The other quantities are unchecked. Measured with Al alone, in other stacks: +40 mV for each 10¹⁴/cm² (Suarez-Segovia et al., IEEE Electron Device Letters), and +0.12 V for 0.56 nm of its oxide (Zheng et al., IEEE Transactions on Electron Devices, 2022). No measured shift was compared for Tl.", "limits": "There is no silicon channel, gate metal or fixed charge, and the layer was put at the interface by hand. The potentials have no explicit long-range electrostatics. PET-MAD's energies favour large dipoles more than r²SCAN's do, so it probably exaggerates differences between layers. The slab's free faces can set its gap. The melt's height is fixed by an assumed volume for each oxide, which the added thickness mostly repeats.", "note": "This is one small glass. Its step scatters from glass to glass by 0.6 to 1.2 V, depending on the layer, so only the mean of many is a prediction. A state's shares are as the DFT code divides it among the atoms, and another division would give other shares.", "zero_of_the_shifts": "The blank only adds HfO₂ to HfO₂, which should shift nothing, yet its vacuum step lies 0.26 ± 0.05 V from that of the stack with no layer, for an unknown cause. So the zero of these shifts is unsure by about that much, and those from the blank were mostly more negative than the measured ones.", "threshold_shift_of_all_cells_V": {"mean": -1.077, "standard_error": 0.091, "cells": 123, "mean_from_the_stack_with_no_layer": -0.815}, "r2SCAN": {"vacuum_step_hafnia_less_silica_eV": -1.185, "slab_gap_eV": 3.487, "highest_filled_state_shares": {"O": 0.58, "Si": 0.03, "Hf": 0.01, "Tl": 0.38, "Al": 0.0}, "lowest_empty_state_shares": {"O": 0.36, "Si": 0.02, "Hf": 0.14, "Tl": 0.47, "Al": 0.01}, "threshold_shift_V": -0.639, "largest_force_left_eV_per_angstrom": 0.078, "dopants": {"Al": {"effective_coordination_number": 4.44, "oxygen_bond_angstrom": 1.819, "share_of_its_oxygens_on_Si": 0.0, "share_of_its_oxygens_on_Hf": 1.0}, "Tl": {"effective_coordination_number": 2.34, "oxygen_bond_angstrom": 2.49, "share_of_its_oxygens_on_Si": 0.58, "share_of_its_oxygens_on_Hf": 0.42}}, "Si_O_Si_bridges": 45, "oxygens_on_one_Si": 6, "O_O_bonds": 0}, "structure_from_the_learned_potentials": {"cell_angstrom": [10.5, 10.5, 29.0], "elements": "O Si O O O O O O Si Si O O O Si O O O Si O O Si O O O Si Si O Si Si Si Si O O O O O O Si Si O Si O Si O O O O O Si Si O O O Si O O O Si O O Si O Si O O Si Si O O O O O Hf O O O Hf O O O O O O O O O Hf O Hf O O O O O O O Hf O O O O O Hf O Hf O O O Hf O Hf Hf Hf O O O Hf O Hf Hf O O O Hf Hf O Hf O Hf O O Hf O O O Hf O Hf Hf Hf O Hf O O Tl Tl Al O O O O O Tl Al Tl Tl O Tl", "tags": "11000011000111110101000110110001100010001001010111000100100101010110100021211122221122221212212211122111121222221212111121122122212211111212211111111111111111", "positions_angstrom": [[0.532, 4.247, 12.125], [0.77, 1.16, 9.276], [7.84, 9.416, 5.695], [8.157, 5.403, 7.484], [1.144, 0.239, 5.942], [3.814, 4.537, 5.682], [6.15, 9.091, 10.574], [6.591, 0.974, 9.778], [5.002, 1.686, 6.218], [2.759, 5.348, 6.645], [5.724, 2.92, 5.472], [5.006, 2.2, 12.676], [4.145, 10.412, 9.758], [2.913, 9.87, 10.726], [7.03, 4.622, 11.872], [5.875, 7.015, 12.218], [7.448, 3.324, 8.993], [9.26, 6.73, 10.531], [1.737, 1.59, 8.064], [3.03, 8.299, 10.949], [8.158, 5.497, 5.857], [0.932, 2.723, 5.744], [3.029, 6.828, 6.064], [9.378, 5.291, 9.719], [9.506, 8.39, 12.965], [9.995, 9.21, 8.748], [9.974, 8.139, 9.978], [1.063, 2.876, 11.569], [6.322, 9.556, 6.261], [4.019, 7.942, 6.679], [8.679, 4.283, 8.535], [5.324, 5.764, 9.995], [9.776, 6.945, 12.121], [1.177, 5.092, 6.544], [6.14, 9.698, 7.879], [0.122, 8.522, 5.699], [0.595, 1.604, 12.47], [4.744, 5.787, 8.541], [5.435, 4.437, 5.926], [9.903, 0.354, 8.797], [5.752, 5.47, 11.567], [5.652, 0.36, 5.601], [0.051, 3.935, 6.322], [4.366, 4.724, 12.096], [9.838, 3.474, 7.716], [5.0, 3.051, 10.115], [8.956, 8.503, 7.735], [1.557, 0.036, 10.12], [1.228, 0.224, 12.992], [6.11, 2.394, 9.148], [4.578, 7.365, 8.116], [5.369, 8.294, 5.847], [9.338, 4.465, 5.368], [6.923, 8.031, 11.47], [8.583, 6.984, 5.457], [2.973, 9.179, 6.589], [0.4, 2.48, 10.109], [1.333, 9.26, 6.546], [5.412, 1.902, 7.763], [2.69, 2.833, 11.369], [9.041, 8.372, 6.113], [7.981, 8.78, 12.459], [1.845, 1.586, 6.444], [7.697, 7.067, 10.437], [5.596, 4.886, 7.488], [4.266, 3.114, 11.607], [5.727, 10.128, 9.427], [3.397, 1.702, 6.035], [0.162, 9.503, 12.646], [3.217, 5.222, 8.228], [0.969, 8.95, 8.102], [6.674, 5.241, 5.227], [6.478, 7.647, 23.346], [2.207, 0.939, 18.402], [10.434, 5.909, 23.72], [0.248, 3.626, 17.17], [10.46, 8.212, 16.313], [7.576, 2.434, 20.292], [2.376, 9.405, 23.767], [5.181, 9.396, 23.716], [2.695, 4.149, 21.943], [10.475, 4.16, 21.756], [3.481, 9.004, 20.062], [3.141, 5.904, 16.623], [2.377, 5.899, 23.761], [7.951, 0.65, 21.955], [6.477, 0.648, 23.343], [7.623, 9.401, 23.773], [1.652, 3.815, 20.076], [10.482, 0.652, 21.759], [8.249, 4.002, 18.179], [10.427, 2.412, 23.71], [2.701, 0.65, 21.952], [1.842, 8.457, 15.57], [5.232, 7.642, 21.758], [7.953, 7.654, 21.962], [1.776, 7.572, 19.966], [1.69, 7.54, 17.952], [1.493, 0.454, 14.548], [5.224, 4.146, 21.75], [2.371, 2.404, 23.762], [0.205, 2.504, 19.619], [4.671, 9.424, 18.609], [6.542, 9.121, 19.151], [0.374, 0.372, 19.098], [10.483, 7.666, 21.767], [2.708, 10.432, 12.294], [7.947, 4.156, 21.95], [3.815, 5.899, 22.233], [7.618, 2.401, 23.761], [9.065, 5.904, 22.246], [1.227, 4.153, 23.34], [1.275, 5.321, 17.387], [5.23, 0.643, 21.755], [0.919, 5.614, 19.439], [5.18, 5.892, 23.712], [4.426, 5.645, 18.412], [8.769, 9.534, 20.12], [7.951, 7.642, 19.382], [7.162, 4.375, 19.74], [5.176, 2.4, 23.709], [0.881, 9.255, 19.962], [0.372, 10.104, 17.201], [1.233, 7.654, 23.35], [1.228, 0.653, 23.344], [3.265, 2.535, 20.226], [3.816, 9.4, 22.238], [7.623, 5.898, 23.771], [9.061, 2.405, 22.236], [3.46, 6.037, 20.093], [10.433, 9.412, 23.73], [3.811, 2.4, 22.232], [5.462, 0.89, 18.693], [3.528, 1.86, 16.403], [6.363, 6.199, 19.043], [2.205, 0.279, 16.365], [8.94, 1.165, 18.386], [6.473, 4.149, 23.338], [7.423, 0.576, 19.627], [9.069, 9.405, 22.25], [2.702, 7.652, 21.955], [3.963, 2.285, 18.323], [3.706, 9.562, 16.808], [8.601, 5.875, 20.203], [7.724, 2.418, 12.286], [1.871, 6.329, 10.31], [9.57, 2.885, 18.217], [2.742, 4.063, 18.324], [0.118, 6.21, 16.056], [9.48, 8.24, 14.569], [8.952, 7.74, 17.726], [5.387, 3.83, 18.584], [1.493, 5.648, 13.638], [3.043, 7.768, 16.713], [8.177, 5.512, 16.087], [3.753, 8.23, 13.36], [4.565, 7.563, 17.746], [5.171, 3.142, 14.836]]}, "structure_after_r2SCAN": {"cell_angstrom": [10.5, 10.5, 29.0], "elements": "O Si O O O O O O Si Si O O O Si O O O Si O O Si O O O Si Si O Si Si Si Si O O O O O O Si Si O Si O Si O O O O O Si Si O O O Si O O O Si O O Si O Si O O Si Si O O O O O Hf O O O Hf O O O O O O O O O Hf O Hf O O O O O O O Hf O O O O O Hf O Hf O O O Hf O Hf Hf Hf O O O Hf O Hf Hf O O O Hf Hf O Hf O Hf O O Hf O O O Hf O Hf Hf Hf O Hf O O Tl Tl Al O O O O O Tl Al Tl Tl O Tl", "tags": "11000011000111110101000110110001100010001001010111000100100101010110100021211122221122221212212211122111121222221212111121122122212211111212211111111111111111", "positions_angstrom": [[0.227, 3.765, 12.476], [0.802, 1.104, 9.287], [7.84, 9.416, 5.695], [8.157, 5.403, 7.484], [1.144, 0.239, 5.942], [3.814, 4.537, 5.682], [6.262, 9.096, 10.624], [6.608, 0.961, 9.772], [5.002, 1.686, 6.218], [2.759, 5.348, 6.645], [5.724, 2.92, 5.472], [4.925, 2.033, 12.655], [4.191, 10.297, 9.74], [2.939, 9.674, 10.611], [7.128, 4.584, 11.733], [5.943, 6.933, 12.187], [7.448, 3.324, 8.993], [9.275, 6.689, 10.449], [1.737, 1.59, 8.064], [3.007, 8.091, 10.665], [8.158, 5.497, 5.857], [0.932, 2.723, 5.744], [3.029, 6.828, 6.064], [9.426, 5.247, 9.682], [9.591, 8.044, 12.976], [9.995, 9.21, 8.748], [9.99, 8.111, 9.961], [1.03, 2.609, 11.753], [6.322, 9.556, 6.261], [4.019, 7.942, 6.679], [8.679, 4.283, 8.535], [5.304, 5.722, 9.996], [9.816, 6.7, 12.009], [1.177, 5.092, 6.544], [6.14, 9.698, 7.879], [0.122, 8.522, 5.699], [0.764, 1.234, 12.581], [4.744, 5.787, 8.541], [5.435, 4.437, 5.926], [9.903, 0.354, 8.797], [5.808, 5.394, 11.531], [5.652, 0.36, 5.601], [0.051, 3.935, 6.322], [4.472, 4.636, 12.124], [9.838, 3.474, 7.716], [4.956, 2.984, 10.126], [8.956, 8.503, 7.735], [1.616, -0.031, 10.086], [1.353, -0.192, 13.006], [6.106, 2.376, 9.158], [4.578, 7.365, 8.116], [5.369, 8.294, 5.847], [9.338, 4.465, 5.368], [6.995, 7.96, 11.464], [8.583, 6.984, 5.457], [2.973, 9.179, 6.589], [0.419, 2.335, 10.244], [1.333, 9.26, 6.546], [5.412, 1.902, 7.763], [2.631, 2.898, 11.526], [9.041, 8.372, 6.113], [8.087, 8.561, 12.52], [1.845, 1.586, 6.444], [7.716, 7.038, 10.355], [5.596, 4.886, 7.488], [4.258, 3.042, 11.641], [5.781, 10.091, 9.445], [3.397, 1.702, 6.035], [0.247, 9.142, 12.652], [3.217, 5.222, 8.228], [0.969, 8.95, 8.102], [6.674, 5.241, 5.227], [6.529, 6.485, 23.263], [2.479, -0.302, 18.349], [10.486, 4.746, 23.636], [0.231, 2.647, 16.97], [10.535, 7.237, 16.279], [7.779, 1.28, 20.209], [2.428, 8.242, 23.684], [5.232, 8.234, 23.633], [2.746, 2.987, 21.86], [10.527, 2.998, 21.673], [3.552, 7.851, 19.99], [3.242, 4.865, 16.477], [2.428, 4.737, 23.678], [8.002, -0.512, 21.872], [6.528, -0.514, 23.26], [7.674, 8.239, 23.689], [1.83, 2.797, 19.959], [10.533, -0.511, 21.676], [8.334, 2.811, 18.07], [10.478, 1.25, 23.627], [2.752, -0.513, 21.868], [1.975, 7.551, 15.541], [5.283, 6.479, 21.675], [8.005, 6.492, 21.879], [1.859, 6.476, 19.868], [1.78, 6.468, 17.835], [1.661, -0.222, 14.566], [5.275, 2.984, 21.667], [2.422, 1.242, 23.678], [0.458, 1.439, 19.404], [4.757, 8.347, 18.548], [6.627, 7.981, 19.019], [0.583, -0.704, 19.018], [10.535, 6.503, 21.684], [2.794, 10.092, 12.222], [7.999, 2.993, 21.866], [3.866, 4.736, 22.15], [7.669, 1.239, 23.678], [9.117, 4.742, 22.163], [1.278, 2.991, 23.256], [1.387, 4.286, 17.245], [5.281, -0.519, 21.672], [0.983, 4.537, 19.282], [5.231, 4.73, 23.628], [4.531, 4.53, 18.328], [8.81, 8.344, 20.064], [8.027, 6.494, 19.268], [7.279, 3.218, 19.629], [5.227, 1.237, 23.625], [0.933, 8.13, 19.871], [0.522, 9.087, 17.126], [1.284, 6.492, 23.266], [1.279, -0.509, 23.261], [3.358, 1.431, 20.122], [3.868, 8.238, 22.155], [7.674, 4.735, 23.687], [9.112, 1.242, 22.153], [3.49, 4.798, 20.01], [10.484, 8.25, 23.647], [3.862, 1.238, 22.149], [5.614, -0.211, 18.651], [3.73, 0.749, 16.353], [6.445, 5.054, 18.952], [2.394, -0.826, 16.285], [9.123, 0.03, 18.34], [6.524, 2.986, 23.255], [7.562, -0.581, 19.538], [9.121, 8.242, 22.167], [2.753, 6.49, 21.871], [4.129, 1.171, 18.251], [3.945, 8.449, 16.679], [8.679, 4.727, 20.106], [8.122, 2.576, 12.266], [1.891, 6.069, 10.359], [9.71, 1.766, 18.118], [2.829, 2.96, 18.148], [0.332, 5.255, 15.836], [9.64, 7.64, 14.535], [9.119, 6.663, 17.67], [5.501, 2.708, 18.516], [1.56, 5.328, 13.528], [3.167, 6.718, 16.642], [8.814, 3.77, 15.626], [3.751, 7.894, 13.25], [4.601, 6.456, 17.774], [5.045, 2.527, 14.891]]}, "run_times": ["melt and quench of 2 cells with the learned potential PET-MAD, 64 runs (158 atoms): 2,006 to 5,754 s each on 4 vCPUs (AMD EPYC, Intel Xeon).", "r²SCAN relaxation, 123 runs (158 atoms): 98 to 1,261 s each on 16 vCPUs (AMD EPYC, Intel Xeon).", "HSE06 single point, 4 runs (158 atoms): 378 to 661 s each on 16 vCPUs (AMD EPYC, Intel Xeon)."]}